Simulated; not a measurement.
{"formula": "PdAuF5", "space_group": "C2/c", "property": "band gap and magnetic moments under pressure", "method": {"name": "r²SCAN, from cells of slightly less and more volume with the shape and atoms relaxed, at 0 K", "program": "dft", "known_error": "In our tests of r²SCAN on nine mostly stiff crystals without moments, the gap's dE/d ln V was on average 1.0 eV from the measured one and its dE/dP 7 meV per GPa, though a soft crystal's error per GPa can be many times that, and those tests say nothing of a magnet's slopes."}, "notes": ["The remaining notes are on the crystal's structure and ground state.", "The ground state's band edges weren't searched for again with spin–orbit coupling, so its gap with that may be too wide. The ground state's two gaps alone don't show whether spin–orbit coupling has inverted the bands.", "With spin–orbit coupling a gap in r²SCAN is usually too narrow, unless the bands are inverted, so it needn't be nearer the real one than the gap without.", "r²SCAN can choose the wrong magnetic order, or give one to a crystal that really has none."], "caution": "Some of these results are doubtful; see the notes after them.", "values": {"gap_slope_with_pressure_meV_per_GPa": -40.2, "gap_slope_with_log_volume_eV": 1.14, "least_direct_gap_slope_with_log_volume_eV": 0.95, "log_moment_slope_with_log_volume": 0.27, "hydrostatic_bulk_modulus_GPa": 28.5}, "structure": {"cell": {"a": 6.106, "b": 9.678, "c": 7.62, "beta": 102.6}, "sites": [["Pd", "4a", 0, 0, 0], ["Au", "4e", 0, 0.3608, 0.25], ["F", "4e", 0, 0.925, 0.25], ["F", "8f", 0.0597, 0.1972, 0.4288], ["F", "8f", 0.1737, 0.4792, 0.9238]], "relaxed_in": "r²SCAN", "starting_structure": "a calculated one from the Alexandria database"}, "ground_state": {"method": "r²SCAN", "program": "dft", "energy_above_hull_meV_per_atom": 109, "band_gap_eV": 0.31, "band_gap_with_spin_orbit_eV": 0.2, "magnetic_order": "antiferromagnetic"}, "notes_on_the_results": {"notes": ["With 1% less and more volume (steps of 0.01 in ln V), and the shape and atoms relaxed, in the same magnetic order, the pressure changes by +0.29 and −0.28 GPa, which is a bulk modulus of 28.5 GPa. Each 1% of volume changes a by 0.25%, b by 0.75% and c by 0.20%, and the angles too.", "The r²SCAN gap changes by −12 meV when squeezed and by +11 meV when stretched, so dE/d ln V is 1.14 eV and dE/dP is −40.2 meV per GPa.", "The least direct gap changes by −9 meV when squeezed and by +10 meV when stretched, so its dE/d ln V is 0.95 eV and its dE/dP is −33.4 meV per GPa.", "The integral of the spin density's size, which is 0.19 μB per atom, changes by −0.29% when squeezed and by +0.26% when stretched, so d ln m/d ln V is 0.27.", "Its elastic constants didn't settle whether the structure is mechanically stable, and these results are for it with its symmetry kept.", "A slope of under 1 eV in the volume is within the method's error, so even its sign is unsure.", "Spin–orbit coupling may invert the bands, and these values, which leave it out, could then be far off.", "The remaining notes are on the crystal's structure and ground state.", "Without a U, the gap in r²SCAN of a compound with moments on an open d shell can be several times too narrow."]}, "run_times": {"this_property": ["r²SCAN relaxation in a fixed cell, 7 runs (28 atoms, 80 k-points, spin-polarised): from 31 s (5 steps) to 53 s (1 step) on 16 vCPUs, summing to 5.2 min.", "r²SCAN single point with band energies, 3 runs (28 atoms, 80 k-points, bands at 30 k-points, spin-polarised): 18 to 32 s each on 16 vCPUs (AMD EPYC), summing to 79 s.", "Together these used 1.7 vCPU-hours."]}}